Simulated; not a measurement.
{"formula": "Na2AgPaCl8", "space_group": "P2/m", "property": "relaxed structure and formation energy", "method": {"name": "r²SCAN+rVV10", "program": "dft", "known_error": "On compounds of Pa to Cm in our tests, with or without rVV10, it missed over 50 measured formation enthalpies by 0.07 to 0.08 eV per atom and 147 volumes by 2.2% on average. Its competing phases and elements may have used any of our builds. Put on one zero, their energies agreed within 0.13 meV per atom in nine of ten, but about one magnetic run in fifty ended in another state."}, "notes": ["The values with spin–orbit coupling rest on a further run, with no atom moved. All the others leave it out. With Pa to Cm we haven't tested the coupling's effect on the formation energy against measurement, and it can differ much between functionals and between programs.", "The hull is built from a list of measured and predicted phases of these elements, in the same method. Most of those were relaxed by a learned potential and then loosely by DFT, which in a few left the potential's cell as it was.", "In our tests the cohesive energies of 22 transition metals missed by 0.4 eV per atom on average, and a compound carries its elements' errors in proportion.", "In our tests the cohesive energies of Th to Cm missed by up to 1 eV per atom.", "A label such as Cl1 counts that element's sites, in the structure's order.", "The formation energy is relative to bcc Na, fcc Ag, tetragonal Pa and Cl₂ molecules.", "Our list of phases has no other structure of this formula, so none was compared.", "Few compounds of Pa have been made, so a missing competing phase is likelier than usual.", "Protactinium has no stable isotope, so this crystal is radioactive.", "Where empty 5f levels set the gap, that in r²SCAN+rVV10 can be far narrower than a hybrid functional's, and we haven't tested it against measurement.", "With spin–orbit coupling a gap in r²SCAN+rVV10 is usually too narrow, so it needn't be nearer the real one than the gap without."], "values": {"formation_energy_eV_per_atom": -1.869, "energy_above_hull_meV_per_atom": 60, "cohesive_energy_eV_per_atom": 3.77, "band_gap_eV": 0.76, "gap_is_direct": false, "least_direct_gap_eV": 0.77, "density_g_per_cm3": 3.37, "volume_Å3_per_atom": 27.43, "magnetic_order": "none", "formation_energy_with_spin_orbit_eV_per_atom": -1.875, "band_gap_with_spin_orbit_eV": 0.59, "least_direct_gap_with_spin_orbit_eV": 0.62, "dimensions_of_bonding": 3, "is_polar": false, "nearest_neighbours_Å": {"Ag–Cl": 2.42, "Pa–Cl": 2.55, "Na–Cl": 2.65}, "neighbours": {"Na": "6 Cl (2 at 2.65, 2 at 2.87 and 2 at 2.93 Å) [NaCl₆ octahedron, uneven bonds, angles 72 to 100°]", "Ag": "6 Cl (2 at 2.42 and 4 at 3.04 Å, the nearest two 180° apart) [AgCl₆ octahedron, uneven bonds, angles 72 to 108°]", "Pa": "6 Cl (4 at 2.55 and 2 at 2.57 Å) [PaCl₆ octahedron]", "Cl1": "1 Ag at 2.42 Å and 2 Na at 2.65 Å", "Cl2": "1 Pa at 2.57 Å and 2 Na at 2.93 Å", "Cl3": "1 Pa at 2.55 Å, 1 Na at 2.87 Å and 1 Ag at 3.04 Å"}, "shortest_distances_of_other_pairs_Å": {"Na–Na": 3.8}, "lowest_mixture_of_other_formulas": [{"formula": "NaPaCl6", "space_group": "R-3", "share_of_atoms": 0.667, "formation_energy_eV_per_atom": -2.188, "structure_is_by_analogy": true}, {"formula": "AgCl", "space_group": "Fm-3m", "share_of_atoms": 0.167, "formation_energy_eV_per_atom": -0.673, "structure_is_from": "the Materials Project"}, {"formula": "NaCl", "space_group": "Fm-3m", "share_of_atoms": 0.167, "formation_energy_eV_per_atom": -2.147, "structure_is_from": "the Materials Project"}], "energy_above_that_mixture_meV_per_atom": 60}, "structure": {"cell": {"a": 6.055, "b": 8.529, "c": 6.389, "beta": 94.02}, "sites": [["Na", "2i", 0, 0.2229, 0], ["Ag", "1g", 0.5, 0, 0.5], ["Pa", "1h", 0.5, 0.5, 0.5], ["Cl", "2m", 0.2429, 0, 0.193], ["Cl", "2n", 0.2394, 0.5, 0.1638], ["Cl", "4o", 0.2658, 0.288, 0.6563]], "relaxed_in": "r²SCAN+rVV10", "before_relaxation": {"source": "a calculated one from the Alexandria database", "space_group": "P2/m", "cell": {"a": 6.342, "b": 9.032, "c": 6.498, "beta": 96.33}, "sites": [["Na", "2i", 0, 0.2191, 0], ["Ag", "1g", 0.5, 0, 0.5], ["Pa", "1h", 0.5, 0.5, 0.5], ["Cl", "2m", 0.2252, 0, 0.2094], ["Cl", "2n", 0.2189, 0.5, 0.1812], ["Cl", "4o", 0.2925, 0.2998, 0.6686]]}}, "notes_on_the_results": {"notes": ["DFT reaches this structure both by itself and after a learned potential has taken the relaxation's first steps. No distortion of lower symmetry was looked for, except any that an order of spins or orbitals brings, so the crystal may be unstable against one.", "Through its 6 Cl, Na shares edges with 2 Na, and corners with 4 Ag and 4 Pa. Through its 6 Cl, Ag shares edges with 2 Pa, and corners with 8 Na. Through its 6 Cl, Pa shares edges with 2 Ag, and corners with 8 Na.", "No moments survive from a start with parallel spins.", "The band gap is indirect, from the zone-boundary point k = (0.5, 0.5, 0) to the zone-boundary point k = (0.5, 0, −0.5). The least direct gap lies at the zone-boundary point k = (0.5, 0.5, 0). Here k is in the reciprocal axes of the conventional cell.", "Spin–orbit coupling changes the gap by at most a third, and on average narrows the direct gaps by under a third of the least one, so the bands are taken not to be inverted by it."]}, "run_times": {"relaxation_and_ground_state": ["The learned potential PET-MAD, first guess at the structure, which DFT may not use (12 atoms): 21 s on 4 vCPUs (Intel Xeon).", "r²SCAN+rVV10 single point, 3 runs (12 atoms): from 15 s (36 k-points) to 26 s (24 k-points, spin-polarised) on 4 vCPUs (Intel Xeon), summing to 65 s.", "r²SCAN+rVV10 single point, 3 runs (12 atoms): from 8 s to 11 s (both of those: 128 k-points) on 16 vCPUs (Intel Xeon), summing to 28 s.", "r²SCAN+rVV10 relaxation, 2 runs (12 atoms): 4 s (36 k-points, 2 steps) and 15 s (60 k-points, 7 steps) on 16 vCPUs (Intel Xeon).", "r²SCAN+rVV10 relaxation (12 atoms, 16 k-points, 5 steps): 15 s on 4 vCPUs (Intel Xeon).", "r²SCAN+rVV10 single point with band energies, 3 runs (12 atoms, 72 k-points): from 8 s (bands at 20 k-points) to 11 s (bands at 53 k-points) on 16 vCPUs (Intel Xeon), summing to 29 s.", "r²SCAN+rVV10+SOC single point with band energies, 2 runs (12 atoms, 36 k-points): 11 s (bands at 13 k-points) and 11 s (with a search for the band edges over many further k-points) on 16 vCPUs (Intel Xeon).", "Together these used 33 vCPU-minutes."]}}